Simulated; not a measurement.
{"formula": "Cu2MnO5", "space_group": "C2/m", "property": "relaxed structure and formation energy", "method": {"name": "r²SCAN+U (U = 3 eV on Cu and 1.7 eV on Mn)", "program": "dft", "known_error": "On oxides, oxysalts and halides of mono- and divalent Cu in our tests, each left out of the fit of its elements' energies, it missed measured formation enthalpies by 0.02 eV per atom on average. Its competing phases and elements may have used one too. Put on one zero, their energies agreed within 0.13 meV per atom in nine of ten, but about one magnetic run in fifty ended in another state."}, "notes": ["The hull is built from a list of measured and predicted phases of these elements, in the same method. Most of those were relaxed by a learned potential and then loosely by DFT, which in a few left the potential's cell as it was.", "The energies of the metals with a U, and of O₂, F₂ and Cl₂, each have a shift that is fitted to measured formation enthalpies.", "A label such as Cu1 counts that element's sites, in the structure's order.", "The formation energy is relative to Cu's fitted energy, Mn's fitted energy and O₂'s fitted energy.", "Our list of phases has no other structure of this formula, so none was compared.", "Its gap is called direct or indirect in the zone of the magnetic cell, which is twice as large as the crystal's primitive cell and folds its bands.", "In our tests on ten oxides and oxychlorides of divalent Cu, the gap in r²SCAN with a U missed measured ones by 0.4 eV on average, and was from 1.0 too narrow to 0.4 too wide.", "r²SCAN+U can choose the wrong magnetic order, or give one to a crystal that really has none.", "Where Cu is beyond divalent, the gap and the moments can be false: r²SCAN with a U gave both to LaCuO₃, whose films are paramagnetic metals (Wang et al., arXiv:2504.07369, 2025)."], "caution": "Some of these results are doubtful; see the notes after them.", "structure": {"cell": {"a": 9.431, "b": 6.394, "c": 8.128, "beta": 123.41}, "sites": [["Cu", "4e", 0.25, 0.25, 0], ["Cu", "4i", 0.0609, 0, 0.2064], ["Mn", "4i", 0.3821, 0, 0.6854], ["O", "4i", 0.1593, 0, 0.0338], ["O", "4i", 0.2804, 0, 0.446], ["O", "4i", 0.2692, 0, 0.7766], ["O", "8j", 0.0115, 0.2913, 0.7753]], "relaxed_in": "r²SCAN+U (U = 3 eV on Cu and 1.7 eV on Mn)", "before_relaxation": {"source": "a calculated one from the Open Quantum Materials Database", "space_group": "C2/m", "cell": {"a": 9.18, "b": 6.316, "c": 7.69, "beta": 120.99}, "sites": [["Cu", "4e", 0.25, 0.25, 0], ["Cu", "4i", 0.0663, 0, 0.2149], ["Mn", "4i", 0.4027, 0, 0.6809], ["O", "4i", 0.1545, 0, 0.0298], ["O", "4i", 0.2895, 0, 0.4294], ["O", "4i", 0.2946, 0, 0.7966], ["O", "8j", 0.0312, 0.2784, 0.7582]]}}, "values": {"formation_energy_eV_per_atom": -0.903, "energy_above_hull_meV_per_atom": 192, "band_gap_eV": 0.35, "gap_is_direct": true, "least_direct_gap_eV": 0.35, "density_g_per_cm3": 4.25, "volume_Å3_per_atom": 12.78, "magnetic_order": "antiferromagnetic", "kind_of_order_is_decided_in_this_method": true, "net_moment_μB_per_formula_unit": 0.0, "dimensions_of_bonding": 3, "is_polar": false, "nearest_neighbours_Å": {"Mn–O": 1.6, "Cu–O": 1.9}, "neighbours": {"Cu1": "6 O (2 at 1.90, 2 at 1.99 and 2 at 2.50 Å) [CuO₆ octahedron, uneven bonds, angles 78 to 102°]", "Cu2": "5 O (2 at 1.91, 2 at 2.02 and 1 at 2.06 Å) [distorted CuO₅ trigonal bipyramid]", "Mn": "4 O (1 at 1.60, 1 at 1.63 and 2 at 1.68 Å) [MnO₄ tetrahedron, angles 105 to 117°]", "O1": "4 Cu (2 at 1.90, 1 at 1.91 and 1 at 2.06 Å)", "O2": "1 Mn at 1.63 Å and 1 Cu at 1.91 Å (Mn–O–Cu 144°)", "O3": "1 Mn at 1.60 Å and 2 Cu at 2.50 Å", "O4": "1 Mn at 1.68 Å and 2 Cu at 1.99 and 2.02 Å"}, "shortest_distances_of_other_pairs_Å": {"Cu–Cu": 2.89, "Cu–Mn": 3.28}, "lowest_mixture_of_other_formulas": [{"formula": "CuO", "space_group": "C2/c", "share_of_atoms": 0.5, "formation_energy_eV_per_atom": -0.813, "structure_is_from": "the Materials Project"}, {"formula": "MnO2", "space_group": "P4_2/mnm", "share_of_atoms": 0.375, "formation_energy_eV_per_atom": -1.836, "structure_is_from": "the Materials Project"}, {"formula": "O2", "share_of_atoms": 0.125}], "energy_above_that_mixture_meV_per_atom": 192}, "notes_on_the_results": {"notes": ["DFT reaches this structure both by itself and after a learned potential has taken the relaxation's first steps. No distortion of lower symmetry was looked for, except any that an order of spins or orbitals brings, so the crystal may be unstable against one.", "Occupations of the d shells' natural orbitals, out of 1 for each spin, with U = 3 eV on Cu and 1.7 eV on Mn: Cu1, majority 1.00, 0.99 × 2, 0.98, 0.97 and minority 0.99 × 3, 0.96, 0.38; Cu2, majority 0.99 × 4, 0.98 and minority 0.99 × 3, 0.98, 0.36; Mn, majority 0.97, 0.60, 0.52, 0.51, 0.46 and minority 0.45, 0.44, 0.43, 0.41, 0.33.", "The electrons with a U may settle in several states, and this is the lowest that a search found in this cell."]}, "run_times": {"relaxation_and_ground_state": ["The learned potential PET-OMat, first guess at the structure, which DFT may not use (16 atoms): 14 s on 4 vCPUs (AMD EPYC).", "r²SCAN+U single point, 11 runs: from 12 s (16 atoms, 100 k-points, light settings) to 25 s (16 atoms, 48 k-points, spin-polarised) on 4 vCPUs (AMD EPYC), summing to 3.5 min.", "r²SCAN+U single point, 62 runs (spin-polarised): from 9 s (16 atoms, 100 k-points, light settings) to 41 s (16 atoms, 486 k-points) on 16 vCPUs (AMD EPYC), summing to 20 min.", "r²SCAN+U search for the lowest filling of the orbitals, 3 runs (spin-polarised, light settings): from 19 s (32 atoms, 9 k-points) to 8.8 min (16 atoms, 16 k-points) on 4 vCPUs (AMD EPYC), summing to 15 min.", "r²SCAN+U relaxation, 6 runs (spin-polarised): from 20 s (16 atoms, 84 k-points, 7 steps) to 56 s (16 atoms, 180 k-points, 12 steps) on 16 vCPUs (AMD EPYC), summing to 4.0 min.", "r²SCAN+U single point with band energies, 2 runs (32 atoms, 96 k-points, spin-polarised): 23 s (bands at 14 k-points) and 70 s (bands at 103 k-points) on 16 vCPUs (AMD EPYC).", "Together these used 8.0 vCPU-hours."]}}